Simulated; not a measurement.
{"title": "Co-reactant's ligand exchange, on α-cristobalite SiO₂(101) with 4.9 single silanols per nm²: first HfCp(NMe₂)₃ binds at O–H and loses NMe₂ as HNMe₂; and in this step H₂ replaces the grafted group's NMe₂ with H, releasing HNMe₂", "sort": "co-reactant's ligand exchange", "process": "Steps of this sort occur in a co-reactant's half-cycle of atomic layer deposition. These molecules and this surface are one of many combinations that were calculated for comparison, and need not be a working process.", "equation": "O–Hf(C₅H₅)(NMe₂)₂* + H₂ → O–HfH(C₅H₅)(NMe₂)* + HNMe₂", "notation": "A star marks what is bound to the surface. The atoms before a grafted atom count the surface's hydrogens that its ligands have taken, and it may be bonded to more. Cp is cyclopentadienyl and NMe₂ is dimethylamido.", "surface": "α-cristobalite SiO₂(101) with 4.9 single silanols per nm², carrying the product of O–H* + HfCp(NMe₂)₃ → O–Hf(C₅H₅)(NMe₂)₂* + HNMe₂. Its Hf atom is bonded to one O of the face's own", "molecules": ["HfCp(NMe₂)₃, (cyclopentadienyl)tris(dimethylamido)hafnium", "H₂, hydrogen", "HNMe₂, dimethylamine"], "series": [{"series": "on α-cristobalite SiO₂(101) with 4.9 single silanols per nm²: first M(C₅H₅)(NMe₂)₃ binds at O–H and loses NMe₂ as HNMe₂; and in this step H₂ replaces the grafted group's NMe₂ with H, releasing HNMe₂", "what_changes": "the central atom M", "here": "Hf"}, {"series": "on α-cristobalite SiO₂(101) with 4.9 single silanols per nm²: first a precursor of Hf binds at O–H and loses NMe₂ as HNMe₂; and in this step H₂ replaces the grafted group's NMe₂ with H, releasing HNMe₂", "what_changes": "the rest of the precursor", "here": "HfCp(NMe₂)₃"}, {"series": "on α-cristobalite SiO₂(101) with 4.9 single silanols per nm²: first HfCp(NMe₂)₃ binds at O–H and loses NMe₂ as HNMe₂; and in this step HY replaces the grafted group's NMe₂ with Y, releasing HNMe₂", "what_changes": "the molecule HY", "here": "H₂"}], "method": {"slab": "The slab was cut from the bulk crystal, with two sheets of tetrahedra. Its lowest layers are held at the bulk's places, and their cut bonds are capped with H. Its top was annealed with the learned potential PET-MAD-S 1.6, and r²SCAN+rVV10 then chose among several forms. The cell has r²SCAN+rVV10's own lattice constants. For this record DFT relaxed all but the 40 held atoms of the slab's 140 (HfSi₃₂C₉H₃₂N₂O₆₄), in a periodic cell of 12.86 by 12.86 Å at 99° (1.63 nm²) that is 27.5 Å high.", "dft": "Plane-wave PAW DFT in our DFT code, with a cutoff of 540 eV (around which the plane waves fade out), the Γ point alone, Gaussian smearing of 0.01 eV and a dipole correction. Each gas is one molecule in a box, at the same cutoff. Structures were converged on r²SCAN+rVV10's own forces, to 0.03 eV/Å unless a doubt says otherwise, by our optimiser, in which a learned potential only chooses the next point. Each energy is then a single point with a search for lower electronic states, magnetic ones included. The values in HSE06-D3(BJ), rev-vdW-DF2, RPBE and ωB97M-V are such single points on r²SCAN+rVV10's structures, and not those methods' own minima or saddles. RPBE has no dispersion term, so can put a state that dispersion binds, as it does a large adsorbed molecule, far too high.", "search": "Paths were searched with the potential PET-MAD (PET-MAD-S 1.6, learned from r²SCAN without spin), with D3(BJ) added. From 2 choices of reacting atoms it relaxed 197 poses with the bonds half made, tried to climb from 9 of them to saddles, and drove the bonds from 20 other starts, and found 29 paths, repeats included. A second learned potential made 128 further searches for saddles and relaxed 200 poses of the adsorbed gas. The path that is given began as the second potential's proposal. 5 of the lowest paths were then tried in DFT. The record gives one that runs downhill from the gas if there is one, and otherwise the lowest, preferring those without side reactions. Each saddle has a negative curvature in DFT, and was followed down on both sides. A lower path, or another reaction altogether, may exist. Any barrier between the gas and the path's start wasn't searched for in DFT.", "zero_point_terms": "They are harmonic, from the vibrations of 15 atoms at and around the reacting bonds, with all the others held. Each is for r²SCAN+rVV10's own states, and needn't suit a method whose value is between others.", "warnings": "The optimiser's points go through the program's interface for dynamics, which can warn of a trajectory's energy whenever the search jumps to an unrelated structure. A real change of electronic state at a given structure shows against its single point, and is then listed as a doubt."}, "known_errors": ["This sort of step missed our check against measurements. Against 4 measured apparent activation energies, of silanes with silica's OH and of water with Al–CH₃, with zero-point terms added, r²SCAN+rVV10 was off by 0.27 eV on average (31% of their mean size), and too low in 2. On the same structures the error was 0.26 eV (30%) in HSE06-D3(BJ), 0.28 eV (33%) in rev-vdW-DF2, 0.48 eV (56%) in RPBE. Of 5 differences over 0.3 eV between those cases, r²SCAN+rVV10 had the right sign in 3, and was off by 0.45 eV (55%) on average. One reference was measured in supercritical CO₂, and one is our slope through two measured rates. No barrier of a metal precursor, or on a nitride, was checked. As a rough test of energies, one molecule's ligand exchanges in r²SCAN+rVV10 released this share of a whole cycle's measured heat, which includes the film's condensation: 72% for Al₂O₃.", "In 97 random steps of this kind, searched with one potential, a second search with twice the tries found a path more than 0.1 eV lower, or one with no barrier, in 16, where barriers averaged 0.9 eV. Three slower ones hadn't ended, and neither search can find a mechanism that wasn't among its routes.", "On our structures, mostly of non-metals, VASP's single points repeated 133 of r²SCAN+rVV10's barriers to 0.008 eV on average (1% of their mean size), and 159 reaction energies to 0.012 eV (1%). A finer k-mesh moved such values by under 0.01 eV on average (under 1%), and by 0.17 eV at most.", "Energies are electronic ones, extrapolated to no smearing, with no zero-point, thermal or entropy terms and no spin–orbit coupling. They hold for this slab and coverage, and the slab's size wasn't varied for this case."], "reacting_bonds": {"site_and_mechanism": "at the grafted Hf, with the molecule's hydrogen going straight to the NMe₂", "bonds_to_form": ["H142–N133", "Hf112–H141"], "bonds_to_break": ["H141–H142"], "bonds_free_to_break_or_stay": ["Hf112–N133"]}, "outcome": "One saddle was found on the path. The path's largest rise is from the path's start to the products apart.", "values": [{"quantity": "barrier"}, {"quantity": "saddle's energy from the gas"}, {"quantity": "reverse barrier, with further reactions"}, {"quantity": "largest rise", "definition": "Each method's own largest rise from one state to a later one, between the reactants and the products, among the states that it calculated. In r²SCAN+rVV10 it's from the path's start to the products apart.", "eV": {"r²SCAN+rVV10": 1.1, "HSE06-D3(BJ)": 1.03, "rev-vdW-DF2": 1.09, "RPBE": 1.42, "ωB97M-V": 1.14}, "agreement": "The slab's 4 methods with dispersion span 0.11 eV, or 10% of r²SCAN+rVV10's value.", "zero_point_term_to_add_eV": {"r²SCAN+rVV10": 0.13}}, {"quantity": "adsorption energy", "definition": "The energy of the path's start less that of the reactants apart. It's negative where the gas binds, before it reacts. Only places near the reacting sites were searched.", "eV": {"r²SCAN+rVV10": -0.05, "HSE06-D3(BJ)": -0.06, "rev-vdW-DF2": -0.04, "RPBE": 0.05, "ωB97M-V": -0.06}, "agreement": "The slab's 4 methods with dispersion agree on the sign, and span 0.02 eV. RPBE, without dispersion, has the opposite sign to r²SCAN+rVV10.", "zero_point_term_to_add_eV": {"r²SCAN+rVV10": 0.07}}, {"quantity": "reaction energy", "definition": "The energy of the products apart less that of the reactants apart. It's negative where the step releases energy. The surface after was relaxed from this path's end, and may not be in its lowest form.", "eV": {"r²SCAN+rVV10": 1.05, "HSE06-D3(BJ)": 0.9, "rev-vdW-DF2": 1.03, "RPBE": 0.42, "ωB97M-V": 0.93}, "agreement": "The slab's 4 methods with dispersion agree on the sign, and span 0.15 eV, or 14% of r²SCAN+rVV10's value. RPBE, without dispersion, has the same sign as r²SCAN+rVV10.", "zero_point_term_to_add_eV": {"r²SCAN+rVV10": 0.2}}, {"quantity": "reaction energy before anything leaves, with further reactions", "definition": "The energy of the path's end less that of the reactants apart. It isn't that of the equation as written, since other bonds have changed too (in the path's end, H109–N124 formed).", "eV": {"r²SCAN+rVV10": 0.06, "HSE06-D3(BJ)": -0.02, "rev-vdW-DF2": 0.12, "RPBE": 0.5, "ωB97M-V": -0.1}, "agreement": "The slab's 4 methods with dispersion disagree on the sign, and span 0.22 eV. RPBE, without dispersion, has the same sign as r²SCAN+rVV10.", "zero_point_term_to_add_eV": {"r²SCAN+rVV10": 0.35}}, {"quantity": "desorption energy of what leaves, with further reactions", "definition": "The energy of the products apart less that of the path's end. It includes the surface's relaxation afterwards, and no barrier to it was searched for. It isn't that of the equation as written, since other bonds have changed too (in the path's end, H109–N124 formed).", "eV": {"r²SCAN+rVV10": 0.99, "HSE06-D3(BJ)": 0.92, "rev-vdW-DF2": 0.91, "RPBE": -0.08, "ωB97M-V": 1.04}, "agreement": "The slab's 4 methods with dispersion agree on the sign, and span 0.13 eV, or 13% of r²SCAN+rVV10's value. RPBE, without dispersion, has the opposite sign to r²SCAN+rVV10.", "zero_point_term_to_add_eV": {"r²SCAN+rVV10": -0.15}}], "notes": ["A separate search over sites and conformers found no product of this equation alone that lies more than 0.05 eV below this path's."], "states": {"about": "All of these are r²SCAN+rVV10's, unless a key names another method. An atom's number is its place in the cell, and a bonded neighbour is any atom within about 1.3 times the sum of the covalent radii, which at a saddle can be a mere contact. Energies count from the surface before the step, with any arriving gas far away. An imaginary wavenumber is from DFT's curvature along a direction that the optimiser's model gave, so its size is a lower limit. Stiff vibrations are the harmonic ones above 1300 cm⁻¹, of the atoms around the reacting bonds alone. A slab's gap and edges are those of the whole thin slab at its k-points, surface states and underside included, so they aren't the material's own. Where a molecule has no bound empty level, its LUMO is a state of its box. The dipole is the whole cell's, and is positive where its positive end is on top.", "in_order": [{"state": "the surface before the step", "is": "a minimum", "lengths_Å": {"Hf112–N133": 2.01}, "bonded_neighbours_Å": {"Hf112": "O98 1.98, N133 2.01, N124 2.10, C114 2.48, C113 2.48, C117 2.50, C115 2.51, C116 2.52, C134 2.80", "N133": "C132 1.44, C134 1.46, Hf112 2.01"}, "bader_charges_e": {"Hf112": 2.42, "N133": -1.25}, "gap_eV": {"r²SCAN+rVV10": 4.27, "HSE06-D3(BJ)": 5.05}, "band_edges_from_the_vacuum_eV": {"r²SCAN+rVV10": {"highest_filled": -5.33, "lowest_empty": -1.06}, "HSE06-D3(BJ)": {"highest_filled": -5.92, "lowest_empty": -0.87}}, "dipole_e_Å": 0.47}, {"state": "the arriving gas", "is": "a molecule of H₂", "lengths_Å": {"H141–H142": 0.74}, "stiff_vibrations_per_cm": [4432], "bonded_neighbours_Å": {"H141": "H142 0.74", "H142": "H141 0.74"}, "bader_charges_e": {"H141": 0.0, "H142": 0.0}, "homo_lumo_gap_eV": {"r²SCAN+rVV10": 10.91, "HSE06-D3(BJ)": 11.49}}, {"state": "the path's start", "is": "a minimum", "energy_eV": -0.05, "lengths_Å": {"H142–N133": 2.83, "Hf112–H141": 4.38, "H141–H142": 0.74, "Hf112–N133": 2.01}, "bonded_neighbours_Å": {"Hf112": "O98 1.98, N133 2.01, N124 2.10, C114 2.48, C113 2.48, C117 2.51, C115 2.51, C116 2.52, C134 2.80", "N133": "C132 1.44, C134 1.46, Hf112 2.01", "H141": "H142 0.74", "H142": "H141 0.74"}, "bader_charges_e": {"Hf112": 2.42, "N133": -1.25, "H141": -0.01, "H142": 0.01, "sum over the atoms from the gas": 0.0}, "gap_eV": {"r²SCAN+rVV10": 4.3, "HSE06-D3(BJ)": 5.09}, "dipole_e_Å": 0.45}, {"state": "the saddle", "is": "a saddle", "energy_eV": 0.99, "lengths_Å": {"H142–N133": 1.35, "Hf112–H141": 2.06, "H141–H142": 1.01, "Hf112–N133": 2.17}, "angles_deg": {"H141–H142–N133": 149, "Hf112–N133–H142": 67, "H142–H141–Hf112": 75, "N133–Hf112–H141": 65}, "imaginary_wavenumber_per_cm": 1093, "bonded_neighbours_Å": {"Hf112": "O98 2.00, H142 2.05, H141 2.06, N124 2.12, N133 2.17, C113 2.47, C114 2.47, C115 2.51, C117 2.52, C116 2.54", "N133": "H142 1.35, C132 1.45, C134 1.46, Hf112 2.17", "H141": "Hf112 2.06", "H142": "N133 1.35, Hf112 2.05"}, "bader_charges_e": {"Hf112": 2.43, "N133": -1.22, "H141": -0.41, "H142": 0.29}, "gap_eV": {"r²SCAN+rVV10": 3.85, "HSE06-D3(BJ)": 4.75}, "dipole_e_Å": 0.4}, {"state": "the path's end", "is": "a minimum", "energy_eV": 0.06, "lengths_Å": {"H142–N133": 1.02, "Hf112–H141": 1.84, "H141–H142": 2.37, "Hf112–N133": 2.32}, "bonded_neighbours_Å": {"Hf112": "H141 1.84, O98 1.98, N124 2.25, N133 2.32, C113 2.45, C114 2.47, C117 2.51, C115 2.53, C116 2.55", "N133": "H142 1.02, C132 1.48, C134 1.48, Hf112 2.32", "H141": "Hf112 1.84", "H142": "N133 1.02"}, "bader_charges_e": {"Hf112": 2.38, "N133": -1.1, "H141": -0.53, "H142": 0.38}, "gap_eV": {"r²SCAN+rVV10": 4.35, "HSE06-D3(BJ)": 5.46}, "dipole_e_Å": 0.84, "other_bonds_since_the_reactants": "H109–N124 formed, and O105–H109 parted"}, {"state": "the surface after the step", "is": "a minimum", "lengths_Å": {"Hf112–H141": 1.83}, "stiff_vibrations_per_cm": [1700, 2983], "bonded_neighbours_Å": {"Hf112": "H141 1.83, O98 1.94, N124 2.06, C114 2.47, C113 2.48, C115 2.50, C116 2.52, C117 2.52, C123 2.79", "H141": "Hf112 1.83"}, "bader_charges_e": {"Hf112": 2.34, "H141": -0.53}, "gap_eV": {"r²SCAN+rVV10": 4.36, "HSE06-D3(BJ)": 5.33}, "band_edges_from_the_vacuum_eV": {"r²SCAN+rVV10": {"highest_filled": -5.8, "lowest_empty": -1.44}, "HSE06-D3(BJ)": {"highest_filled": -6.39, "lowest_empty": -1.07}}, "dipole_e_Å": 0.39}, {"state": "the leaving gas", "is": "a molecule of C₂H₇N", "lengths_Å": {"H142–N133": 1.01}, "bonded_neighbours_Å": {"N133": "H142 1.01, C132 1.45, C134 1.45", "H142": "N133 1.01"}, "bader_charges_e": {"N133": -1.03, "H142": 0.34}, "homo_lumo_gap_eV": {"r²SCAN+rVV10": 5.15, "HSE06-D3(BJ)": 5.6}}]}, "structures": {"about": "Positions in Å of the reacting groups and the atoms that hold them, with the vacuum along +z. The slab is periodic in its plane, so two bonded atoms may be printed a cell apart. The minima and saddles are r²SCAN+rVV10's.", "the saddle": "Hf112 1.14 11.28 15.93; C132 -1.60 9.39 16.01; N133 -0.94 10.69 16.06; C134 -1.80 11.79 15.64; H135 -1.68 9.03 14.98; H136 -1.04 8.66 16.59; H137 -2.61 9.45 16.42; H138 -1.29 12.74 15.79; H139 -2.73 11.81 16.22; H140 -2.06 11.72 14.58; H141 0.16 11.88 17.65; H142 -0.47 11.24 17.20"}, "notes_on_the_results": {"doubts": ["By the path's end, H109–N124 formed, and O105–H109 parted too. The equation doesn't show that, and the energies include it."]}, "run_times": ["search for the lowest product with the learned potential PET-MAD and D3(BJ), 2 runs (142 to 150 atoms): 388 to 647 s each on 16 vCPUs (AMD EPYC, Intel Xeon).", "first guesses at the step's saddles with the learned potential PET-MAD and D3(BJ), 2 runs (142 to 150 atoms): 430 to 888 s each on 16 vCPUs (AMD EPYC, Intel Xeon).", "relaxations with a learned potential, and not DFT, 3 runs (132 to 142 atoms): 21 to 47 s each on one shared H100.", "checks of the proposed structures with the learned potential PET-MAD and D3(BJ), 3 runs (142 to 150 atoms): 74 to 560 s each on 8 vCPUs (AMD EPYC).", "r²SCAN+rVV10 relaxation in our DFT code, with the learned potential PET-MAD choosing the steps, 17 runs (112 to 142 atoms): 32 to 176 s each on 16 vCPUs (AMD EPYC, Intel Xeon).", "r²SCAN+rVV10 single point in our DFT code, with a search for lower electronic states, 20 runs (112 to 142 atoms): 43 to 255 s each on 16 vCPUs (AMD EPYC, Intel Xeon).", "r²SCAN+rVV10 relaxation of a molecule in our DFT code, with the learned potential PET-MAD choosing the steps (38 atoms): 103 s on 16 vCPUs (AMD EPYC).", "r²SCAN+rVV10 single point of a molecule in our DFT code, with a search for lower electronic states (38 atoms): 48 s on 16 vCPUs (AMD EPYC).", "search for the step's paths with the learned potential PET-MAD and D3(BJ) (142 atoms): 2,373 s on 16 vCPUs (Intel Xeon).", "searches for saddles and their ends with a learned potential, and not DFT, 3 runs (142 atoms): 7 to 81 s each on one shared H100.", "turning groups about their bonds, with no energies: 4 s on 4 vCPUs (Intel Xeon).", "r²SCAN+rVV10 relaxation of a molecule in our DFT code, with the learned potential PET-MAD choosing the steps, 3 runs (2 to 10 atoms): 12 to 47 s each on 8 vCPUs (AMD EPYC, Intel Xeon).", "r²SCAN+rVV10 single point of a molecule in our DFT code, with a search for lower electronic states, 3 runs (2 to 10 atoms): 14 to 34 s each on 8 vCPUs (AMD EPYC, Intel Xeon).", "r²SCAN+rVV10 search for saddles and their ends in our DFT code, with the learned potential PET-MAD choosing the steps (142 atoms): 1,723 s on 16 vCPUs (AMD EPYC).", "rev-vdW-DF2 single point of a molecule in our DFT code, with a search for lower electronic states, 2 runs (2 to 10 atoms): 13 to 23 s each on 8 vCPUs (AMD EPYC).", "RPBE single point of a molecule in our DFT code, with a search for lower electronic states, 2 runs (2 to 10 atoms): 9 to 17 s each on 8 vCPUs (AMD EPYC).", "HSE06-D3(BJ) single point of a molecule in our DFT code, with a search for lower electronic states, 2 runs (2 to 10 atoms): 14 to 27 s each on 8 vCPUs (AMD EPYC).", "ωB97M-V single point of a molecule in our DFT code, with a search for lower electronic states, 2 runs (2 to 10 atoms): 34 to 93 s each on 8 vCPUs (AMD EPYC).", "rev-vdW-DF2 single point in our DFT code, with a search for lower electronic states (140 atoms): 69 s on 16 vCPUs (AMD EPYC).", "RPBE single point in our DFT code, with a search for lower electronic states (140 atoms): 44 s on 16 vCPUs (AMD EPYC).", "HSE06-D3(BJ) single point in our DFT code, with a search for lower electronic states (140 atoms): 14 s on one H200.", "ωB97M-V single point in our DFT code, with a search for lower electronic states (140 atoms): 30 s on one H200.", "rev-vdW-DF2 single points on 4 structures in our DFT code, with a search for lower electronic states (142 atoms): 286 s on 16 vCPUs (AMD EPYC).", "RPBE single points on 4 structures in our DFT code, with a search for lower electronic states (142 atoms): 134 s on 16 vCPUs (AMD EPYC).", "HSE06-D3(BJ) single points on 4 structures in our DFT code, with a search for lower electronic states (142 atoms): 49 s on one H200.", "ωB97M-V single points on 4 structures in our DFT code, with a search for lower electronic states (142 atoms): 121 s on one H200.", "r²SCAN+rVV10 force constants by finite differences in our DFT code, 5 runs (132 to 142 atoms): 599 to 1,748 s each on 16 vCPUs (Intel Xeon).", "r²SCAN+rVV10 force constants by finite differences in our DFT code, 2 runs (2 to 10 atoms): 28 to 305 s each on 8 vCPUs (AMD EPYC)."]}